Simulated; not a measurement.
{"formula": "CaMgAu4Zn2", "space_group": "R-3m", "property": "plasma frequency and Fermi velocity", "method": {"name": "r²SCAN", "program": "The DFT code and BoltzTraP2 26.3.1", "known_error": "In our tests on 28 metals, its plasma frequencies missed the measured ones by 13% in the median and were mostly too high, most of all in the magnets Fe and FeSn, at 1.7 and 2.6 times the measured."}, "notes": ["BoltzTraP2 interpolated the bands from 1008 irreducible k-points. The sums over the Fermi surface are at 300 K, without spin–orbit coupling. The plasma frequency is Drude's, unscreened. All electrons are taken to have one mean free path λ, which isn't calculated. Correlations that make electrons heavier are left out."], "structure": {"cell": {"a": 4.489, "c": 25.631}, "sites": [["Ca", "3a", 0, 0, 0], ["Mg", "3b", 0, 0, 0.5], ["Au", "6c", 0, 0, 0.1275], ["Au", "6c", 0, 0, 0.3968], ["Zn", "6c", 0, 0, 0.2427]], "relaxed_in": "r²SCAN", "starting_structure": "a calculated one from the Alexandria database"}, "values": {"plasma_frequency_eV": 6.5, "rms_fermi_velocity_1e5_m_per_s": 9.96, "resistivity_times_mean_free_path_1e-16_ohm_m2": 12.1, "lowest_plasma_frequency_eV": 4.79, "highest_plasma_frequency_eV": 7.2, "resistivity_times_mean_free_path_along_best_axis_1e-16_ohm_m2": 10.1, "resistivity_times_mean_free_path_along_worst_axis_1e-16_ohm_m2": 19.9}, "ground_state": {"method": "r²SCAN", "program": "dft", "energy_above_hull_meV_per_atom": 69, "magnetic_order": "none"}, "notes_on_the_results": {"notes": ["The plasma frequency is 7.20 eV in the ab plane and 4.79 along c, with a root mean square of 6.50. On their own k-mesh, these sums have 0.30 states per eV and atom at the Fermi level.", "The resistivity times λ is 10.1 × 10⁻¹⁶ Ω m² in the ab plane and 19.9 along c, with a harmonic mean of 12.1."]}, "run_times": {"this_property": ["r²SCAN single point with band energies (8 atoms, 392 k-points, bands at 66 k-points): 17 s on 4 vCPUs (AMD EPYC).", "r²SCAN single point with band energies, 6 runs (8 atoms, 392 k-points): from 10 s (bands at 144 k-points) to 20 s (bands at 1,008 k-points) on 16 vCPUs (AMD EPYC), summing to 91 s.", "BoltzTraP2, band interpolation and Boltzmann transport, 4 runs (8 atoms, 5 bands): from 10 s (144 irreducible k-points) to 18 s (1,008 irreducible k-points) on 4 vCPUs (Intel Xeon), summing to 50 s.", "Together these used 29 vCPU-minutes."]}}